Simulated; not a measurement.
{"material": "amorphous Ti₀.₈Al₀.₂O₁.₉ on GaN", "family": "amorphous insulators on GaN and silicon carbide", "design": {"channel": "GaN", "host": "Ti", "guest": "Al", "share": 0.2, "nitrogen": 0}, "what": "one periodic stack of amorphous Ti₀.₈Al₀.₂O₁.₉ and GaN(0001), with two interfaces", "formula": "Al8Ga120Ti32H18N120O85", "method": "Quenched from the melt with the learned potential PET-MAD, and partly relaxed in r²SCAN with the channel's inner planes held. The barriers use this stack's line-up, HSE06 edges for the channel, and dielectric-dependent PBE0 edges for the vibrating glass. The channel is two mirrored halves, whose backs are capped with hydrogen and face each other across a gap.", "check_against_measurements": {"summary": "Barriers for holes were compared with 18 photoemission values from three groups, mostly of simple oxides on GaN. A change of insulator within one group's values was 0.63 eV off, against 1.03 eV for predicting no change, but among the metal oxides alone it was hardly better than predicting no change. Barriers for electrons failed the same check (1.6 eV off, no better than no change), and oxynitrides, the interface's own dipole and the other properties are unchecked.", "properties": {"barrier for holes": {"bar": "missed, with an error in a change of 0.63 eV, where 0.5 was allowed and predicting no change gives 1.03", "least_change_taken_as_resolved": "0.65 eV"}}, "failed": {"barrier for electrons": "an error in a change of 1.63 eV, against a bar of 0.50 and 1.60 for predicting no change"}}, "known_limit": "Against 12 measured cases on GaN and SiC, ten of this method's conduction edges were within about 0.8 eV, as often high as low. MgO's was about 3 eV too low, and that of an oxide of Al and Ti 1.5 eV too high. So a change in the barrier for electrons between insulators was no better than predicting none.", "caveats": ["By our own rule, a cell is partly crystallised if its cations' strongest Bragg peak is over half a perfect crystal's. Glassy ones have 0.15 to 0.4 of it, and some lie between.", "The hybrid's gaps of these glasses can miss those of real films by about 2 eV either way. Silica's is 9.9 eV against a measured 8.9 (Afanas'ev and Stesmans, 2000), and MgO's barriers on GaN are 2.3 eV for holes and 0.1 for electrons, against a measured 1.2 and 2.8 (Supardan and colleagues, 2019)."], "why_null": "On GaN, this method put the conduction edge about 3 eV too low for MgO, and 1.5 eV too high for an oxide of Al and Ti, so it gives no barrier for electrons for insulators like those.", "against_photoemission": "This very pair wasn't compared. In the check's TiO₂ on GaN, the insulator's conduction edge over the channel's valence edge is 0.53 eV above one group's measured value, and the barrier for holes is 0.34 eV above one group's measured value. This design may miss by another amount.", "quench_ps": 13.8, "partly_crystallised": false, "strongest_bragg_peak_of_the_cations": 0.293, "barriers_ev": {"electrons": null, "holes": 1.204}, "r2scan_gap_at_one_k_point_ev": 2.176, "largest_force_left_ev_angstrom": 0.257, "structure_from_learned_potential": {"lattice_angstrom": [[9.567, 5.524, 0.0], [-9.567, 5.524, 0.0], [0.0, 0.0, 46.199]], "sites_fractional": [["Ga", 0.9986, 0.4974, 0.6067], ["Ga", 0.1623, 0.8388, 0.6106], ["Ga", 0.9998, 0.0052, 0.6064], ["Ga", 0.17, 0.3384, 0.6066], ["Ga", 0.3348, 0.672, 0.6075], ["Ga", 0.3353, 0.173, 0.6066], ["Ga", 0.5043, 0.51, 0.6094], ["Ga", 0.6646, 0.8405, 0.605], ["Ga", 0.498, 0.0007, 0.6075], ["Ga", 0.6656, 0.3353, 0.6098], ["Ga", 0.8361, 0.6662, 0.6063], ["Ga", 0.8347, 0.1709, 0.6044], ["N", 0.1653, 0.6715, 0.5957], ["N", 0.3299, 0.0017, 0.5945], ["N", 0.1674, 0.1708, 0.5932], ["N", 0.3372, 0.5058, 0.5937], ["N", 0.4963, 0.8351, 0.592], ["N", 0.5029, 0.342, 0.5943], ["N", 0.6711, 0.6735, 0.5939], ["N", 0.834, 0.0028, 0.5917], ["N", 0.6638, 0.1683, 0.5938], ["N", 0.8338, 0.4999, 0.5928], ["N", 0.9989, 0.8363, 0.5935], ["N", 0.0044, 0.3373, 0.5918], ["Ga", 0.1665, 0.6678, 0.5522], ["Ga", 0.3323, 0.9995, 0.5519], ["Ga", 0.1667, 0.1673, 0.5511], ["Ga", 0.3345, 0.501, 0.5515], ["Ga", 0.4991, 0.8335, 0.5506], ["Ga", 0.5013, 0.3353, 0.5519], ["Ga", 0.6671, 0.6671, 0.5514], ["Ga", 0.8337, 0.0001, 0.5503], ["Ga", 0.6657, 0.1671, 0.5515], ["Ga", 0.833, 0.4993, 0.5512], ["Ga", 0.0002, 0.8335, 0.5514], ["Ga", 0.0011, 0.3342, 0.5504], ["N", 0.0, 0.5, 0.5372], ["N", 0.1667, 0.8333, 0.5372], ["N", 0.0, 0.0, 0.5372], ["N", 0.1667, 0.3333, 0.5372], ["N", 0.3333, 0.6667, 0.5372], ["N", 0.3333, 0.1667, 0.5372], ["N", 0.5, 0.5, 0.5372], ["N", 0.6667, 0.8333, 0.5372], ["N", 0.5, 0.0, 0.5372], ["N", 0.6667, 0.3333, 0.5372], ["N", 0.8333, 0.6667, 0.5372], ["N", 0.8333, 0.1667, 0.5372], ["Ga", 0.0, 0.5, 0.4949], ["Ga", 0.1667, 0.8333, 0.4949], ["Ga", 0.0, 0.0, 0.4949], ["Ga", 0.1667, 0.3333, 0.4949], ["Ga", 0.3333, 0.6667, 0.4949], ["Ga", 0.3333, 0.1667, 0.4949], ["Ga", 0.5, 0.5, 0.4949], ["Ga", 0.6667, 0.8333, 0.4949], ["Ga", 0.5, 0.0, 0.4949], ["Ga", 0.6667, 0.3333, 0.4949], ["Ga", 0.8333, 0.6667, 0.4949], ["Ga", 0.8333, 0.1667, 0.4949], ["N", 0.1667, 0.6667, 0.481], ["N", 0.3333, 1.0, 0.481], ["N", 0.1667, 0.1667, 0.481], ["N", 0.3333, 0.5, 0.481], ["N", 0.5, 0.8333, 0.481], ["N", 0.5, 0.3333, 0.481], ["N", 0.6667, 0.6667, 0.481], ["N", 0.8333, 1.0, 0.481], ["N", 0.6667, 0.1667, 0.481], ["N", 0.8333, 0.5, 0.481], ["N", 0.0, 0.8333, 0.481], ["N", 1.0, 0.3333, 0.481], ["Ga", 0.1667, 0.6667, 0.4387], ["Ga", 0.3333, 1.0, 0.4387], ["Ga", 0.1667, 0.1667, 0.4387], ["Ga", 0.3333, 0.5, 0.4387], ["Ga", 0.5, 0.8333, 0.4387], ["Ga", 0.5, 0.3333, 0.4387], ["Ga", 0.6667, 0.6667, 0.4387], ["Ga", 0.8333, 1.0, 0.4387], ["Ga", 0.6667, 0.1667, 0.4387], ["Ga", 0.8333, 0.5, 0.4387], ["Ga", 0.0, 0.8333, 0.4387], ["Ga", 1.0, 0.3333, 0.4387], ["N", 0.0, 0.5, 0.4248], ["N", 0.1667, 0.8333, 0.4248], ["N", 0.0, 0.0, 0.4248], ["N", 0.1667, 0.3333, 0.4248], ["N", 0.3333, 0.6667, 0.4248], ["N", 0.3333, 0.1667, 0.4248], ["N", 0.5, 0.5, 0.4248], ["N", 0.6667, 0.8333, 0.4248], ["N", 0.5, 0.0, 0.4248], ["N", 0.6667, 0.3333, 0.4248], ["N", 0.8333, 0.6667, 0.4248], ["N", 0.8333, 0.1667, 0.4248], ["Ga", 0.0, 0.5, 0.3825], ["Ga", 0.1667, 0.8333, 0.3825], ["Ga", 0.0, 0.0, 0.3825], ["Ga", 0.1667, 0.3333, 0.3825], ["Ga", 0.3333, 0.6667, 0.3825], ["Ga", 0.3333, 0.1667, 0.3825], ["Ga", 0.5, 0.5, 0.3825], ["Ga", 0.6667, 0.8333, 0.3825], ["Ga", 0.5, 0.0, 0.3825], ["Ga", 0.6667, 0.3333, 0.3825], ["Ga", 0.8333, 0.6667, 0.3825], ["Ga", 0.8333, 0.1667, 0.3825], ["N", 0.1667, 0.6667, 0.3686], ["N", 0.3333, 1.0, 0.3686], ["N", 0.1667, 0.1667, 0.3686], ["N", 0.3333, 0.5, 0.3686], ["N", 0.5, 0.8333, 0.3686], ["N", 0.5, 0.3333, 0.3686], ["N", 0.6667, 0.6667, 0.3686], ["N", 0.8333, 1.0, 0.3686], ["N", 0.6667, 0.1667, 0.3686], ["N", 0.8333, 0.5, 0.3686], ["N", 0.0, 0.8333, 0.3686], ["N", 1.0, 0.3333, 0.3686], ["H", 0.3333, 1.0, 0.3465], ["H", 0.1667, 0.1667, 0.3465], ["H", 0.3333, 0.5, 0.3465], ["H", 0.5, 0.8333, 0.3465], ["H", 0.6667, 0.6667, 0.3465], ["H", 0.6667, 0.1667, 0.3465], ["H", 0.8333, 0.5, 0.3465], ["H", 0.0, 0.8333, 0.3465], ["H", 1.0, 0.3333, 0.3465], ["Ga", 0.9981, 0.4997, 0.0015], ["Ga", 0.1636, 0.8334, 0.0012], ["Ga", 0.9996, 0.0017, 0.9984], ["Ga", 0.1594, 0.3292, 0.0025], ["Ga", 0.3317, 0.6682, 0.0008], ["Ga", 0.3308, 0.1694, 0.9998], ["Ga", 0.4953, 0.4971, 0.0001], ["Ga", 0.663, 0.8305, 0.9985], ["Ga", 0.5005, 0.9993, 0.9993], ["Ga", 0.6672, 0.3434, 0.9995], ["Ga", 0.8319, 0.6691, 0.0019], ["Ga", 0.8311, 0.1655, 0.9981], ["N", 0.1648, 0.6673, 0.0143], ["N", 0.334, 0.0019, 0.0125], ["N", 0.1634, 0.1636, 0.0148], ["N", 0.3279, 0.4984, 0.0138], ["N", 0.4996, 0.8336, 0.0143], ["N", 0.4976, 0.3335, 0.0144], ["N", 0.6616, 0.6648, 0.0137], ["N", 0.8305, 0.998, 0.0127], ["N", 0.6662, 0.1723, 0.0119], ["N", 0.8346, 0.5043, 0.015], ["N", 0.9986, 0.8369, 0.0146], ["N", 0.9923, 0.3309, 0.0148], ["Ga", 0.1665, 0.6667, 0.0564], ["Ga", 0.3341, 0.0008, 0.0556], ["Ga", 0.166, 0.1653, 0.0564], ["Ga", 0.3329, 0.4999, 0.0562], ["Ga", 0.5006, 0.8336, 0.0561], ["Ga", 0.4999, 0.3334, 0.0562], ["Ga", 0.6657, 0.6668, 0.056], ["Ga", 0.8333, 0.9997, 0.0553], ["Ga", 0.6673, 0.1679, 0.0551], ["Ga", 0.8335, 0.5004, 0.0566], ["Ga", 0.9999, 0.8345, 0.0564], ["Ga", 0.9982, 0.3324, 0.0565], ["N", 0.0, 0.5, 0.0701], ["N", 0.1667, 0.8333, 0.0701], ["N", 0.0, 0.0, 0.0701], ["N", 0.1667, 0.3333, 0.0701], ["N", 0.3333, 0.6667, 0.0701], ["N", 0.3333, 0.1667, 0.0701], ["N", 0.5, 0.5, 0.0701], ["N", 0.6667, 0.8333, 0.0701], ["N", 0.5, 0.0, 0.0701], ["N", 0.6667, 0.3333, 0.0701], ["N", 0.8333, 0.6667, 0.0701], ["N", 0.8333, 0.1667, 0.0701], ["Ga", 0.0, 0.5, 0.1124], ["Ga", 0.1667, 0.8333, 0.1124], ["Ga", 0.0, 0.0, 0.1124], ["Ga", 0.1667, 0.3333, 0.1124], ["Ga", 0.3333, 0.6667, 0.1124], ["Ga", 0.3333, 0.1667, 0.1124], ["Ga", 0.5, 0.5, 0.1124], ["Ga", 0.6667, 0.8333, 0.1124], ["Ga", 0.5, 0.0, 0.1124], ["Ga", 0.6667, 0.3333, 0.1124], ["Ga", 0.8333, 0.6667, 0.1124], ["Ga", 0.8333, 0.1667, 0.1124], ["N", 0.1667, 0.6667, 0.1263], ["N", 0.3333, 1.0, 0.1263], ["N", 0.1667, 0.1667, 0.1263], ["N", 0.3333, 0.5, 0.1263], ["N", 0.5, 0.8333, 0.1263], ["N", 0.5, 0.3333, 0.1263], ["N", 0.6667, 0.6667, 0.1263], ["N", 0.8333, 1.0, 0.1263], ["N", 0.6667, 0.1667, 0.1263], ["N", 0.8333, 0.5, 0.1263], ["N", 0.0, 0.8333, 0.1263], ["N", 1.0, 0.3333, 0.1263], ["Ga", 0.1667, 0.6667, 0.1687], ["Ga", 0.3333, 1.0, 0.1687], ["Ga", 0.1667, 0.1667, 0.1687], ["Ga", 0.3333, 0.5, 0.1687], ["Ga", 0.5, 0.8333, 0.1687], ["Ga", 0.5, 0.3333, 0.1687], ["Ga", 0.6667, 0.6667, 0.1687], ["Ga", 0.8333, 1.0, 0.1687], ["Ga", 0.6667, 0.1667, 0.1687], ["Ga", 0.8333, 0.5, 0.1687], ["Ga", 0.0, 0.8333, 0.1687], ["Ga", 1.0, 0.3333, 0.1687], ["N", 0.0, 0.5, 0.1825], ["N", 0.1667, 0.8333, 0.1825], ["N", 0.0, 0.0, 0.1825], ["N", 0.1667, 0.3333, 0.1825], ["N", 0.3333, 0.6667, 0.1825], ["N", 0.3333, 0.1667, 0.1825], ["N", 0.5, 0.5, 0.1825], ["N", 0.6667, 0.8333, 0.1825], ["N", 0.5, 0.0, 0.1825], ["N", 0.6667, 0.3333, 0.1825], ["N", 0.8333, 0.6667, 0.1825], ["N", 0.8333, 0.1667, 0.1825], ["Ga", 0.0, 0.5, 0.2249], ["Ga", 0.1667, 0.8333, 0.2249], ["Ga", 0.0, 0.0, 0.2249], ["Ga", 0.1667, 0.3333, 0.2249], ["Ga", 0.3333, 0.6667, 0.2249], ["Ga", 0.3333, 0.1667, 0.2249], ["Ga", 0.5, 0.5, 0.2249], ["Ga", 0.6667, 0.8333, 0.2249], ["Ga", 0.5, 0.0, 0.2249], ["Ga", 0.6667, 0.3333, 0.2249], ["Ga", 0.8333, 0.6667, 0.2249], ["Ga", 0.8333, 0.1667, 0.2249], ["N", 0.1667, 0.6667, 0.2387], ["N", 0.3333, 1.0, 0.2387], ["N", 0.1667, 0.1667, 0.2387], ["N", 0.3333, 0.5, 0.2387], ["N", 0.5, 0.8333, 0.2387], ["N", 0.5, 0.3333, 0.2387], ["N", 0.6667, 0.6667, 0.2387], ["N", 0.8333, 1.0, 0.2387], ["N", 0.6667, 0.1667, 0.2387], ["N", 0.8333, 0.5, 0.2387], ["N", 0.0, 0.8333, 0.2387], ["N", 1.0, 0.3333, 0.2387], ["H", 0.3333, 1.0, 0.2608], ["H", 0.1667, 0.1667, 0.2608], ["H", 0.3333, 0.5, 0.2608], ["H", 0.5, 0.8333, 0.2608], ["H", 0.6667, 0.6667, 0.2608], ["H", 0.6667, 0.1667, 0.2608], ["H", 0.8333, 0.5, 0.2608], ["H", 0.0, 0.8333, 0.2608], ["H", 1.0, 0.3333, 0.2608], ["Ti", 0.5016, 0.8776, 0.6739], ["O", 0.2132, 0.7938, 0.861], ["Ti", 0.0057, 0.8312, 0.9415], ["O", 0.5003, 0.1881, 0.7562], ["Ti", 0.0524, 0.5028, 0.724], ["O", 0.33, 0.2087, 0.9613], ["O", 0.2215, 0.4744, 0.7412], ["Al", 0.3676, 0.6544, 0.7348], ["O", 0.473, 0.4999, 0.9603], ["O", 0.3637, 0.3951, 0.6935], ["O", 0.5783, 0.4982, 0.7925], ["O", 0.6725, 0.4468, 0.7436], ["Ti", 0.1969, 0.921, 0.8843], ["Ti", 0.7536, 0.5451, 0.9347], ["Ti", 0.8248, 0.1471, 0.7224], ["Ti", 0.3647, 0.3288, 0.933], ["Ti", 0.3196, 0.0857, 0.7756], ["O", 0.6601, 0.7384, 0.8063], ["Ti", 0.7821, 0.4294, 0.8404], ["O", 0.9463, 0.6463, 0.9215], ["O", 0.4714, 0.2429, 0.7041], ["O", 0.9424, 0.3321, 0.7374], ["O", 0.8177, 0.1255, 0.9579], ["O", 0.688, 0.9785, 0.6933], ["O", 0.9861, 0.4843, 0.9619], ["O", 0.1836, 0.4295, 0.8646], ["O", 0.7111, 0.2174, 0.7069], ["O", 0.6416, 0.0493, 0.7493], ["O", 0.8388, 0.0103, 0.9111], ["O", 0.6785, 0.3492, 0.6485], ["O", 0.2012, 0.2202, 0.8323], ["O", 0.6628, 0.6293, 0.9167], ["Ti", 0.5313, 0.4278, 0.7168], ["O", 0.5584, 0.9212, 0.8117], ["Ti", 0.8525, 0.6206, 0.7263], ["O", 0.1405, 0.9313, 0.7574], ["O", 0.3193, 0.0921, 0.8697], ["O", 0.8937, 0.0253, 0.738], ["Ti", 0.0243, 0.8979, 0.6736], ["O", 0.141, 0.8302, 0.9616], ["Al", 0.6935, 0.6583, 0.6648], ["O", 0.9674, 0.4548, 0.6462], ["O", 0.651, 0.2798, 0.8607], ["Ti", 0.9414, 0.9094, 0.7518], ["O", 0.8729, 0.1754, 0.6427], ["O", 0.2327, 0.033, 0.8119], ["O", 0.3313, 0.6829, 0.9613], ["O", 0.9618, 0.7997, 0.7138], ["O", 0.1774, 0.3705, 0.6465], ["O", 0.1568, 0.0532, 0.6931], ["Ti", 0.6199, 0.2525, 0.8997], ["Ti", 0.0039, 0.1696, 0.9365], ["O", 0.6589, 0.8872, 0.6435], ["Ti", 0.5487, 0.1129, 0.723], ["O", 0.8408, 0.7022, 0.962], ["O", 0.9027, 0.523, 0.6987], ["O", 0.8236, 0.6312, 0.6469], ["Al", 0.5271, 0.9201, 0.7753], ["Ti", 0.5262, 0.6522, 0.9334], ["O", 0.495, 0.3082, 0.9121], ["O", 0.3637, 0.9259, 0.7699], ["O", 0.2665, 0.4433, 0.7986], ["O", 0.985, 0.6147, 0.7492], ["Ti", 0.818, 0.0048, 0.6655], ["Al", 0.6094, 0.6667, 0.7704], ["O", 0.0166, 0.846, 0.8426], ["O", 0.2293, 0.6951, 0.735], ["O", 0.1158, 0.844, 0.6496], ["Ti", 0.2955, 0.4347, 0.8381], ["O", 0.177, 0.5923, 0.9117], ["Ti", 0.3192, 0.534, 0.6719], ["O", 0.6402, 0.8141, 0.9583], ["Ti", 0.6125, 0.3521, 0.7801], ["Al", 0.188, 0.4228, 0.9027], ["O", 0.9428, 0.186, 0.691], ["Ti", 0.052, 0.0154, 0.8242], ["Ti", 0.2935, 0.3938, 0.7639], ["O", 0.466, 0.226, 0.8051], ["O", 0.2833, 0.8995, 0.9141], ["Ti", 0.1737, 0.7824, 0.7627], ["O", 0.1321, 0.7173, 0.7991], ["O", 0.9945, 0.0131, 0.6465], ["O", 0.0035, 0.9959, 0.9571], ["O", 0.4911, 0.7965, 0.9148], ["O", 0.8154, 0.8317, 0.6756], ["O", 0.0048, 0.3304, 0.915], ["O", 0.4417, 0.9498, 0.7028], ["Ti", 0.9841, 0.4873, 0.9247], ["O", 0.9571, 0.0476, 0.8533], ["O", 0.1316, 0.4766, 0.6894], ["Ti", 0.8636, 0.9222, 0.8808], ["O", 0.7777, 0.7304, 0.7534], ["O", 0.4739, 0.5201, 0.7461], ["O", 0.6749, 0.5643, 0.6972], ["O", 0.3398, 0.1974, 0.6457], ["O", 0.4738, 0.9721, 0.6466], ["O", 0.7407, 0.5671, 0.8461], ["Ti", 0.5964, 0.5741, 0.8299], ["Ti", 0.6552, 0.991, 0.9365], ["O", 0.9623, 0.969, 0.7907], ["O", 0.1007, 0.2785, 0.9652], ["O", 0.4253, 0.6776, 0.6984], ["O", 0.524, 0.9859, 0.96], ["O", 0.6789, 0.4193, 0.9631], ["O", 0.7596, 0.3839, 0.8015], ["O", 0.9659, 0.5322, 0.8473], ["O", 0.6983, 0.8255, 0.8617], ["O", 0.2734, 0.2204, 0.7614], ["O", 0.4472, 0.3965, 0.8452], ["Al", 0.011, 0.3275, 0.6634], ["O", 0.3506, 0.6811, 0.648], ["Ti", 0.3146, 0.2097, 0.6822], ["Ti", 0.0745, 0.7167, 0.8358], ["Ti", 0.3203, 0.7593, 0.928], ["O", 0.7844, 0.4016, 0.9126], ["O", 0.4545, 0.6258, 0.8397], ["O", 0.6271, 0.0993, 0.9092], ["Ti", 0.3534, 0.199, 0.8375], ["Al", 0.8344, 0.4806, 0.6621], ["O", 0.0249, 0.9003, 0.9014], ["Al", 0.589, 0.8105, 0.8319], ["O", 0.3675, 0.5041, 0.9142], ["O", 0.525, 0.5699, 0.6482], ["O", 0.1825, 0.2499, 0.9143], ["O", 0.502, 0.7533, 0.7607]]}, "structure_after_r2scan": {"lattice_angstrom": [[9.567, 5.524, 0.0], [-9.567, 5.524, 0.0], [0.0, 0.0, 46.199]], "sites_fractional": [["Ga", 0.9993, 0.4957, 0.6071], ["Ga", 0.1628, 0.8349, 0.6105], ["Ga", 0.0017, 0.0028, 0.607], ["Ga", 0.1696, 0.3375, 0.6077], ["Ga", 0.3369, 0.6715, 0.6076], ["Ga", 0.3353, 0.1692, 0.6064], ["Ga", 0.5037, 0.5037, 0.6068], ["Ga", 0.6666, 0.8333, 0.6058], ["Ga", 0.5025, 0.9994, 0.6074], ["Ga", 0.665, 0.3327, 0.6082], ["Ga", 0.8352, 0.6657, 0.6052], ["Ga", 0.8362, 0.1687, 0.6057], ["N", 0.1666, 0.669, 0.5957], ["N", 0.3328, 0.9986, 0.595], ["N", 0.168, 0.1705, 0.5937], ["N", 0.3358, 0.5032, 0.5937], ["N", 0.5011, 0.8335, 0.5924], ["N", 0.5012, 0.3366, 0.5932], ["N", 0.669, 0.6675, 0.5926], ["N", 0.834, 0.9999, 0.5928], ["N", 0.6673, 0.1672, 0.5937], ["N", 0.8355, 0.4993, 0.5927], ["N", 0.001, 0.8355, 0.5934], ["N", 0.0046, 0.3349, 0.5924], ["Ga", 0.1665, 0.6674, 0.5522], ["Ga", 0.3329, 0.9991, 0.5519], ["Ga", 0.1667, 0.1676, 0.5513], ["Ga", 0.3336, 0.5004, 0.5514], ["Ga", 0.5001, 0.8333, 0.5508], ["Ga", 0.5007, 0.3342, 0.5512], ["Ga", 0.6669, 0.6667, 0.5507], ["Ga", 0.8336, 0.9999, 0.5509], ["Ga", 0.6666, 0.1669, 0.5514], ["Ga", 0.8335, 0.4994, 0.551], ["Ga", 0.0006, 0.8338, 0.5513], ["Ga", 0.001, 0.3338, 0.5508], ["N", 0.0, 0.5, 0.5372], ["N", 0.1667, 0.8333, 0.5372], ["N", 0.0, 0.0, 0.5372], ["N", 0.1667, 0.3333, 0.5372], ["N", 0.3333, 0.6667, 0.5372], ["N", 0.3333, 0.1667, 0.5372], ["N", 0.5, 0.5, 0.5372], ["N", 0.6667, 0.8333, 0.5372], ["N", 0.5, 0.0, 0.5372], ["N", 0.6667, 0.3333, 0.5372], ["N", 0.8333, 0.6667, 0.5372], ["N", 0.8333, 0.1667, 0.5372], ["Ga", 0.0, 0.5, 0.4949], ["Ga", 0.1667, 0.8333, 0.4949], ["Ga", 0.0, 0.0, 0.4949], ["Ga", 0.1667, 0.3333, 0.4949], ["Ga", 0.3333, 0.6667, 0.4949], ["Ga", 0.3333, 0.1667, 0.4949], ["Ga", 0.5, 0.5, 0.4949], ["Ga", 0.6667, 0.8333, 0.4949], ["Ga", 0.5, 0.0, 0.4949], ["Ga", 0.6667, 0.3333, 0.4949], ["Ga", 0.8333, 0.6667, 0.4949], ["Ga", 0.8333, 0.1667, 0.4949], ["N", 0.1667, 0.6667, 0.481], ["N", 0.3333, 1.0, 0.481], ["N", 0.1667, 0.1667, 0.481], ["N", 0.3333, 0.5, 0.481], ["N", 0.5, 0.8333, 0.481], ["N", 0.5, 0.3333, 0.481], ["N", 0.6667, 0.6667, 0.481], ["N", 0.8333, 1.0, 0.481], ["N", 0.6667, 0.1667, 0.481], ["N", 0.8333, 0.5, 0.481], ["N", 0.0, 0.8333, 0.481], ["N", 1.0, 0.3333, 0.481], ["Ga", 0.1667, 0.6667, 0.4387], ["Ga", 0.3333, 1.0, 0.4387], ["Ga", 0.1667, 0.1667, 0.4387], ["Ga", 0.3333, 0.5, 0.4387], ["Ga", 0.5, 0.8333, 0.4387], ["Ga", 0.5, 0.3333, 0.4387], ["Ga", 0.6667, 0.6667, 0.4387], ["Ga", 0.8333, 1.0, 0.4387], ["Ga", 0.6667, 0.1667, 0.4387], ["Ga", 0.8333, 0.5, 0.4387], ["Ga", 0.0, 0.8333, 0.4387], ["Ga", 1.0, 0.3333, 0.4387], ["N", 0.0, 0.5, 0.4248], ["N", 0.1667, 0.8333, 0.4248], ["N", 0.0, 0.0, 0.4248], ["N", 0.1667, 0.3333, 0.4248], ["N", 0.3333, 0.6667, 0.4248], ["N", 0.3333, 0.1667, 0.4248], ["N", 0.5, 0.5, 0.4248], ["N", 0.6667, 0.8333, 0.4248], ["N", 0.5, 0.0, 0.4248], ["N", 0.6667, 0.3333, 0.4248], ["N", 0.8333, 0.6667, 0.4248], ["N", 0.8333, 0.1667, 0.4248], ["Ga", 0.0, 0.5, 0.3825], ["Ga", 0.1667, 0.8333, 0.3825], ["Ga", 0.0, 0.0, 0.3825], ["Ga", 0.1667, 0.3333, 0.3825], ["Ga", 0.3333, 0.6667, 0.3825], ["Ga", 0.3333, 0.1667, 0.3825], ["Ga", 0.5, 0.5, 0.3825], ["Ga", 0.6667, 0.8333, 0.3825], ["Ga", 0.5, 0.0, 0.3825], ["Ga", 0.6667, 0.3333, 0.3825], ["Ga", 0.8333, 0.6667, 0.3825], ["Ga", 0.8333, 0.1667, 0.3825], ["N", 0.1667, 0.6667, 0.3686], ["N", 0.3333, 1.0, 0.3686], ["N", 0.1667, 0.1667, 0.3686], ["N", 0.3333, 0.5, 0.3686], ["N", 0.5, 0.8333, 0.3686], ["N", 0.5, 0.3333, 0.3686], ["N", 0.6667, 0.6667, 0.3686], ["N", 0.8333, 1.0, 0.3686], ["N", 0.6667, 0.1667, 0.3686], ["N", 0.8333, 0.5, 0.3686], ["N", 0.0, 0.8333, 0.3686], ["N", 1.0, 0.3333, 0.3686], ["H", 0.3333, 1.0, 0.3465], ["H", 0.1667, 0.1667, 0.3465], ["H", 0.3333, 0.5, 0.3465], ["H", 0.5, 0.8333, 0.3465], ["H", 0.6667, 0.6667, 0.3465], ["H", 0.6667, 0.1667, 0.3465], ["H", 0.8333, 0.5, 0.3465], ["H", 0.0, 0.8333, 0.3465], ["H", 1.0, 0.3333, 0.3465], ["Ga", 0.9989, 0.4978, 0.0013], ["Ga", 0.165, 0.8329, 0.0018], ["Ga", 0.0008, 0.9999, 0.9985], ["Ga", 0.1604, 0.3277, 0.0023], ["Ga", 0.3318, 0.6674, 0.0005], ["Ga", 0.3327, 0.1684, 0.0001], ["Ga", 0.4968, 0.4962, 1.0], ["Ga", 0.6638, 0.8286, 0.9986], ["Ga", 0.5024, 0.9984, 0.9996], ["Ga", 0.6685, 0.3414, 0.9996], ["Ga", 0.8336, 0.6683, 0.0021], ["Ga", 0.8325, 0.1633, 0.9979], ["N", 0.1651, 0.6658, 0.0143], ["N", 0.3361, 0.0012, 0.0128], ["N", 0.1649, 0.1624, 0.0147], ["N", 0.3293, 0.4978, 0.0134], ["N", 0.5003, 0.8317, 0.0142], ["N", 0.4996, 0.3332, 0.0144], ["N", 0.6632, 0.6636, 0.0137], ["N", 0.8315, 0.9963, 0.0127], ["N", 0.6684, 0.171, 0.0119], ["N", 0.836, 0.5032, 0.0148], ["N", 0.9995, 0.8358, 0.0149], ["N", 0.9935, 0.3292, 0.0147], ["Ga", 0.1664, 0.6664, 0.0564], ["Ga", 0.3344, 0.0008, 0.0557], ["Ga", 0.1661, 0.1652, 0.0564], ["Ga", 0.333, 0.4999, 0.056], ["Ga", 0.5006, 0.8333, 0.0561], ["Ga", 0.5001, 0.3335, 0.0562], ["Ga", 0.6659, 0.6666, 0.056], ["Ga", 0.8333, 0.9994, 0.0553], ["Ga", 0.6676, 0.1678, 0.0552], ["Ga", 0.8337, 0.5003, 0.0566], ["Ga", 0.9998, 0.8344, 0.0566], ["Ga", 0.9983, 0.3322, 0.0564], ["N", 0.0, 0.5, 0.0701], ["N", 0.1667, 0.8333, 0.0701], ["N", 0.0, 0.0, 0.0701], ["N", 0.1667, 0.3333, 0.0701], ["N", 0.3333, 0.6667, 0.0701], ["N", 0.3333, 0.1667, 0.0701], ["N", 0.5, 0.5, 0.0701], ["N", 0.6667, 0.8333, 0.0701], ["N", 0.5, 0.0, 0.0701], ["N", 0.6667, 0.3333, 0.0701], ["N", 0.8333, 0.6667, 0.0701], ["N", 0.8333, 0.1667, 0.0701], ["Ga", 0.0, 0.5, 0.1124], ["Ga", 0.1667, 0.8333, 0.1124], ["Ga", 0.0, 0.0, 0.1124], ["Ga", 0.1667, 0.3333, 0.1124], ["Ga", 0.3333, 0.6667, 0.1124], ["Ga", 0.3333, 0.1667, 0.1124], ["Ga", 0.5, 0.5, 0.1124], ["Ga", 0.6667, 0.8333, 0.1124], ["Ga", 0.5, 0.0, 0.1124], ["Ga", 0.6667, 0.3333, 0.1124], ["Ga", 0.8333, 0.6667, 0.1124], ["Ga", 0.8333, 0.1667, 0.1124], ["N", 0.1667, 0.6667, 0.1263], ["N", 0.3333, 1.0, 0.1263], ["N", 0.1667, 0.1667, 0.1263], ["N", 0.3333, 0.5, 0.1263], ["N", 0.5, 0.8333, 0.1263], ["N", 0.5, 0.3333, 0.1263], ["N", 0.6667, 0.6667, 0.1263], ["N", 0.8333, 1.0, 0.1263], ["N", 0.6667, 0.1667, 0.1263], ["N", 0.8333, 0.5, 0.1263], ["N", 0.0, 0.8333, 0.1263], ["N", 1.0, 0.3333, 0.1263], ["Ga", 0.1667, 0.6667, 0.1687], ["Ga", 0.3333, 1.0, 0.1687], ["Ga", 0.1667, 0.1667, 0.1687], ["Ga", 0.3333, 0.5, 0.1687], ["Ga", 0.5, 0.8333, 0.1687], ["Ga", 0.5, 0.3333, 0.1687], ["Ga", 0.6667, 0.6667, 0.1687], ["Ga", 0.8333, 1.0, 0.1687], ["Ga", 0.6667, 0.1667, 0.1687], ["Ga", 0.8333, 0.5, 0.1687], ["Ga", 0.0, 0.8333, 0.1687], ["Ga", 1.0, 0.3333, 0.1687], ["N", 0.0, 0.5, 0.1825], ["N", 0.1667, 0.8333, 0.1825], ["N", 0.0, 0.0, 0.1825], ["N", 0.1667, 0.3333, 0.1825], ["N", 0.3333, 0.6667, 0.1825], ["N", 0.3333, 0.1667, 0.1825], ["N", 0.5, 0.5, 0.1825], ["N", 0.6667, 0.8333, 0.1825], ["N", 0.5, 0.0, 0.1825], ["N", 0.6667, 0.3333, 0.1825], ["N", 0.8333, 0.6667, 0.1825], ["N", 0.8333, 0.1667, 0.1825], ["Ga", 0.0, 0.5, 0.2249], ["Ga", 0.1667, 0.8333, 0.2249], ["Ga", 0.0, 0.0, 0.2249], ["Ga", 0.1667, 0.3333, 0.2249], ["Ga", 0.3333, 0.6667, 0.2249], ["Ga", 0.3333, 0.1667, 0.2249], ["Ga", 0.5, 0.5, 0.2249], ["Ga", 0.6667, 0.8333, 0.2249], ["Ga", 0.5, 0.0, 0.2249], ["Ga", 0.6667, 0.3333, 0.2249], ["Ga", 0.8333, 0.6667, 0.2249], ["Ga", 0.8333, 0.1667, 0.2249], ["N", 0.1667, 0.6667, 0.2387], ["N", 0.3333, 1.0, 0.2387], ["N", 0.1667, 0.1667, 0.2387], ["N", 0.3333, 0.5, 0.2387], ["N", 0.5, 0.8333, 0.2387], ["N", 0.5, 0.3333, 0.2387], ["N", 0.6667, 0.6667, 0.2387], ["N", 0.8333, 1.0, 0.2387], ["N", 0.6667, 0.1667, 0.2387], ["N", 0.8333, 0.5, 0.2387], ["N", 0.0, 0.8333, 0.2387], ["N", 1.0, 0.3333, 0.2387], ["H", 0.3333, 1.0, 0.2608], ["H", 0.1667, 0.1667, 0.2608], ["H", 0.3333, 0.5, 0.2608], ["H", 0.5, 0.8333, 0.2608], ["H", 0.6667, 0.6667, 0.2608], ["H", 0.6667, 0.1667, 0.2608], ["H", 0.8333, 0.5, 0.2608], ["H", 0.0, 0.8333, 0.2608], ["H", 1.0, 0.3333, 0.2608], ["Ti", 0.5103, 0.8648, 0.6747], ["O", 0.2187, 0.7673, 0.8617], ["Ti", 0.0095, 0.8273, 0.9415], ["O", 0.5133, 0.1705, 0.7543], ["Ti", 0.0912, 0.4721, 0.7327], ["O", 0.3352, 0.2046, 0.9614], ["O", 0.2513, 0.4479, 0.7422], ["Al", 0.4001, 0.6296, 0.7342], ["O", 0.48, 0.496, 0.96], ["O", 0.374, 0.3826, 0.6933], ["O", 0.5378, 0.4472, 0.79], ["O", 0.6829, 0.4415, 0.7427], ["Ti", 0.1919, 0.8971, 0.8829], ["Ti", 0.7622, 0.5374, 0.9346], ["Ti", 0.8404, 0.1377, 0.7272], ["Ti", 0.3714, 0.3219, 0.9326], ["Ti", 0.3365, 0.0602, 0.776], ["O", 0.6685, 0.7071, 0.8044], ["Ti", 0.7859, 0.4091, 0.8381], ["O", 0.9549, 0.638, 0.9216], ["O", 0.4971, 0.2418, 0.7024], ["O", 0.9573, 0.2982, 0.7457], ["O", 0.8215, 0.1189, 0.9579], ["O", 0.69, 0.9602, 0.6918], ["O", 0.989, 0.4751, 0.9616], ["O", 0.1896, 0.4095, 0.8645], ["O", 0.7402, 0.215, 0.7073], ["O", 0.6602, 0.0442, 0.7487], ["O", 0.845, 0.0046, 0.9107], ["O", 0.6703, 0.3489, 0.6468], ["O", 0.2133, 0.1975, 0.8313], ["O", 0.6728, 0.622, 0.9162], ["Ti", 0.5508, 0.4343, 0.7139], ["O", 0.5797, 0.9019, 0.8103], ["Ti", 0.8735, 0.6096, 0.7264], ["O", 0.1647, 0.9159, 0.7575], ["O", 0.3238, 0.0669, 0.8693], ["O", 0.9064, 0.0084, 0.7383], ["Ti", 0.0431, 0.896, 0.6753], ["O", 0.1439, 0.8347, 0.9625], ["Al", 0.7062, 0.6944, 0.6637], ["O", 0.9624, 0.4538, 0.6466], ["O", 0.6559, 0.2644, 0.8597], ["Ti", 0.9669, 0.8985, 0.75], ["O", 0.8775, 0.1722, 0.6442], ["O", 0.2444, 0.0104, 0.812], ["O", 0.3257, 0.6823, 0.961], ["O", 0.9923, 0.7943, 0.7152], ["O", 0.1802, 0.3797, 0.6484], ["O", 0.1752, 0.0493, 0.695], ["Ti", 0.625, 0.2429, 0.899], ["Ti", 0.0054, 0.1621, 0.9368], ["O", 0.676, 0.8266, 0.6459], ["Ti", 0.5688, 0.1126, 0.7199], ["O", 0.8469, 0.6947, 0.962], ["O", 0.8654, 0.5179, 0.6955], ["O", 0.8178, 0.6405, 0.6455], ["Al", 0.5472, 0.912, 0.7742], ["Ti", 0.536, 0.6449, 0.9325], ["O", 0.4985, 0.2961, 0.9113], ["O", 0.3821, 0.9112, 0.7713], ["O", 0.2687, 0.4242, 0.7999], ["O", 0.0111, 0.5927, 0.7467], ["Ti", 0.8459, 0.0109, 0.669], ["Al", 0.6378, 0.6763, 0.7666], ["O", 0.0355, 0.83, 0.8442], ["O", 0.2628, 0.6706, 0.7401], ["O", 0.1261, 0.8378, 0.6499], ["Ti", 0.2977, 0.4037, 0.8385], ["O", 0.1785, 0.5736, 0.9106], ["Ti", 0.3578, 0.5293, 0.6663], ["O", 0.6438, 0.8068, 0.9583], ["Ti", 0.6143, 0.3323, 0.7773], ["Al", 0.192, 0.4097, 0.9027], ["O", 0.9532, 0.1723, 0.6923], ["Ti", 0.0649, 0.9968, 0.824], ["Ti", 0.3359, 0.3848, 0.7685], ["O", 0.4834, 0.1946, 0.8051], ["O", 0.2733, 0.8755, 0.914], ["Ti", 0.191, 0.7594, 0.7623], ["O", 0.1456, 0.6984, 0.7987], ["O", 0.0048, 0.0071, 0.647], ["O", 0.0035, 0.9898, 0.9574], ["O", 0.4985, 0.7883, 0.9148], ["O", 0.8487, 0.8472, 0.6823], ["O", 0.0066, 0.3172, 0.9145], ["O", 0.4515, 0.9445, 0.7024], ["Ti", 0.9869, 0.4758, 0.9243], ["O", 0.9701, 0.0333, 0.8524], ["O", 0.0933, 0.4513, 0.6956], ["Ti", 0.8715, 0.9163, 0.8809], ["O", 0.8046, 0.7216, 0.7532], ["O", 0.5005, 0.5305, 0.7437], ["O", 0.6662, 0.5834, 0.6951], ["O", 0.3413, 0.1877, 0.6455], ["O", 0.5162, 0.9721, 0.6461], ["O", 0.7404, 0.5432, 0.843], ["Ti", 0.5905, 0.5392, 0.8268], ["Ti", 0.6569, 0.9822, 0.9369], ["O", 0.9814, 0.949, 0.7901], ["O", 0.1032, 0.2739, 0.9651], ["O", 0.4371, 0.6614, 0.6965], ["O", 0.5333, 0.9849, 0.9607], ["O", 0.6822, 0.4098, 0.9625], ["O", 0.7646, 0.3738, 0.7987], ["O", 0.9681, 0.5134, 0.847], ["O", 0.7102, 0.8169, 0.8613], ["O", 0.2984, 0.2103, 0.7638], ["O", 0.4517, 0.3684, 0.8455], ["Al", 0.007, 0.328, 0.6657], ["O", 0.3596, 0.6805, 0.6478], ["Ti", 0.3337, 0.2015, 0.6825], ["Ti", 0.0852, 0.696, 0.8356], ["Ti", 0.3214, 0.7427, 0.9258], ["O", 0.7886, 0.3924, 0.9121], ["O", 0.4684, 0.6022, 0.8394], ["O", 0.6288, 0.0896, 0.9091], ["Ti", 0.3675, 0.173, 0.8367], ["Al", 0.8249, 0.4851, 0.6589], ["O", 0.0274, 0.8908, 0.901], ["Al", 0.6035, 0.7872, 0.8306], ["O", 0.3742, 0.497, 0.914], ["O", 0.5136, 0.5495, 0.647], ["O", 0.1888, 0.2428, 0.9148], ["O", 0.534, 0.7568, 0.7578]]}, "definitions": "The barrier for holes is the channel's valence edge less the insulator's, and that for electrons is the insulator's conduction edge less the channel's. By our own rule, the glass's valence edge passes over one filled level for every 20 anions, which in oxides usually puts it 0.2 to 0.7 eV under the highest, and with nitrogen can put it further. Its conduction edge passes over up to as many empty levels that are spread over fewer than ten atoms.", "run_times": ["r²SCAN and HSE06 on the channel's crystal (4 atoms): 11 s on 16 vCPUs (Intel Xeon).", "melt, quench and vibrations of the glass with PET-MAD, 6 runs (116 atoms): 2,775 to 2,867 s each on 4 vCPUs (AMD EPYC).", "r²SCAN relaxation of the glass in the DFT code, 6 runs (116 atoms): 217 to 786 s each on 16 vCPUs (AMD EPYC, Intel Xeon).", "levels of the glass in the DFT code, once with HSE06 and twice with dielectric-dependent PBE0, 6 runs (116 atoms): 371 to 501 s each on 16 vCPUs (AMD EPYC, Intel Xeon).", "melt and quench of the insulator on the channel with PET-MAD, 10 runs (293 atoms): 1,345 to 2,714 s each on 16 vCPUs (AMD EPYC, Intel Xeon).", "r²SCAN relaxation of the stack in the DFT code, 10 runs (383 atoms): 422 to 1,247 s each on 16 vCPUs (AMD EPYC, Intel Xeon)."]}